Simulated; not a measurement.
{"property": "core-level binding energies and their shifts (XPS)", "surface": "β-Si₃N₄(0001) with 6.0 NH₂ and 6.0 NH per nm²", "species": "What this step leaves on the surface.", "step": "Co-reactant's ligand exchange, on β-Si₃N₄(0001) with 6.0 NH₂ and 6.0 NH per nm²: first MoF₆ binds at N–H and loses F as HF; and in this step NH₃ replaces the grafted group's F with NH₂, releasing HF", "equation": "N–MoF₅* + NH₃ → N–MoF₄(NH₂)* + HF", "notation": "A star marks what is bound to the surface. The atoms before a grafted atom count the surface's hydrogens that its ligands have taken, and it may be bonded to more.", "molecules": ["MoF₆, molybdenum hexafluoride", "NH₃, ammonia", "HF, hydrogen fluoride"], "structure_from": "r²SCAN+rVV10 in our DFT code relaxed it, after a search with a learned potential. In that functional the step's energy is +0.54 eV, where a negative one is downhill. That doesn't show that the step occurs, and the product may have lower forms.", "series": ["Core levels after a step on several surfaces: first MoF₆ binds at X–H and loses F as HF; and in this step NH₃ replaces the grafted group's F with NH₂, releasing HF, changing the surface", "Core levels after a step on β-Si₃N₄(0001) with 6.0 NH₂ and 6.0 NH per nm²: first MF₆ binds at N–H and loses F as HF; and in this step NH₃ replaces the grafted group's F with NH₂, releasing HF, changing the central atom M", "Core levels after a step on β-Si₃N₄(0001) with 6.0 NH₂ and 6.0 NH per nm²: first MoF₆ binds at N–H and loses F as HF; and in this step HY replaces the grafted group's F with Y, releasing HF, changing the molecule HY"], "slab": "The slab was cut from the bulk crystal, with five atomic planes. Its lowest layers are held at the bulk's places, and their cut bonds are capped with H. Its top was annealed with the learned potential PET-MAD-S 1.6, and r²SCAN+rVV10 then chose among several forms. Here its cell has 45 Si, 70 N, 46 H, Mo and 4 F in all, on 1.50 nm², which makes 0.67 of the added species per nm². The crystal's own narrow channels run straight through the slab, to its held back.", "definition": "A binding energy is the energy that takes one electron out of that atom's core shell, with the other electrons relaxed and the nuclei held, as in the main line of an X-ray photoelectron spectrum (XPS). It counts from the clean face's vacuum level, with the substrate's own lines held where they are on the clean face, as spectra are aligned in practice. A measured spectrum counts from the sample's Fermi level, and so lies several eV lower, so it's the distances between the lines here, the substrate's included, that compare with one. A shift is this line less the other, so that a positive one is a higher binding energy. Its initial-state part is the change in the depth of the shell's Kohn–Sham level without a hole, and its final-state part is the rest, which is negative where the hole is better screened. Satellites, multiplets and vibrations are left out.", "method": "Plane-wave PAW DFT in VASP 6.6.1, in r²SCAN, HSE06 and PBEsol, all on that one structure, with a cutoff of 450 eV, real-space projectors, Gaussian smearing of 0.05 eV, the Γ point, and the Coulomb kernel cut off across the vacuum. The PAW files are Si_GW, N_GW, H, Mo_sv and F. Each energy is the difference of two self-consistent total energies, with and without the hole (ΔSCF). The hole is spherical and has no spin, and the rest of the core is frozen. The runs have no spin. The electron leaves the slab. Our own classical correction turns the thin slab, with a hole in every cell, into a thick solid with one hole. It treats the hole as a charge in a layered dielectric (after Komsa and Pasquarello, Phys. Rev. Lett. 110, 095505, 2013), whose permittivity is the slab's own answer to a field in r²SCAN. With a hole the bands' fillings are held, with few or no empty bands, so VASP's warnings of too few bands and of their order are expected. The energy is minimised until a step gains under 3 meV, or for at most 16 steps (twice, if those still gain over 30), in PBEsol from the ground state's orbitals, and then in each other functional from the last one's. That aims at the state which grows out of the ground state, though where the hole pulls an empty level down, electrons can drift into it. Charges are Bader's, from critic2, and count the hole's own. They're only a rough guide to a shift, since a hole makes its atom's basin swell, and the border between two atoms of one element moves easily. So a species' gain of Bader electrons overstates what the hole draws from the slab, most of all where its atom is bonded to the surface. A bond here is a distance within about 0.4 Å of the sum of two covalent radii.", "scale": "", "known_errors": "Our lab check was on OH, water and small molecules on oxides, half of them on TiO₂. r²SCAN missed 14 measured shifts between two lines of one element in one sample by 0.30 eV on average, or 11% of their mean size (HSE06 by 0.31 eV and PBEsol by 0.29 eV), and by 1.1 at most, and had the right sign in 14 of the 14 of 0.2 eV or more. It missed 4 distances between lines of unlike elements by 0.34 eV on average, or 0.16% (HSE06 by 0.26 eV and PBEsol by 0.53 eV), and by 0.5 at most. That met our own marks. It had no case like this one, with such a species on this sort of substrate, so these values' errors may be larger. A transition metal's own line in a compound is less sure: r²SCAN missed 6 measured shifts of Ti, Cr, Fe and Co between gases by 0.45 eV on average, or 18% (HSE06 by 0.30 eV). The scale of Mo is set in a metallic crystal, and carries over to other materials less well. On such scales r²SCAN's binding energies of gases were off from measurements by -0.1 to +0.1 eV for Sn, -1.2 to -0.3 eV for Ti, -1.1 to -0.3 eV for Cr, +0.3 to +0.4 eV for Fe and +0.2 to +0.9 eV for Co (at most 0.3%), and no other element was tested. A distance between such a line and another element's has that error too, and shifts between like compounds should be surer. On the molecules by which we chose the PAW files, r²SCAN's shifts differed on average from those of all-electron PySCF, whose whole core relaxes, by 0.17 eV for Mo (3%; 4 molecules; 0.04 eV in the final-state part alone), 0.03 eV for F (3%; 8 molecules; 0.01 eV in the final-state part alone), 0.04 eV for N (1%; 8 molecules; 0.02 eV in the final-state part alone) and 0.18 eV for Si (7%; 6 molecules; 0.11 eV in the final-state part alone). In tests on a few insulators and semiconductors, a line moved by 0.03 eV on average and 0.16 at most with the holes twice as far apart, at the same coverage (21 holes, in PBEsol); by 0.03 eV on average and 0.10 at most with a thicker slab (9 holes, in PBEsol); by 0.01 eV on average and 0.08 at most with a finer k-mesh (15 holes, in PBEsol); by 0.03 eV on average and 0.13 at most with a cutoff of 600 eV and exact projectors (9 holes, in r²SCAN). Between our thin slabs of one compound, the distance of the substrate's own lines from each other varies by up to about 0.4 eV (0.7 in SrTiO₃). No shift of a surface species from a free molecule was checked against measurements, and such a one also has the error of the face's vacuum level. The lines are for this coverage, and include the field of the species in the other cells. In three PBEsol tests outside metals, a quarter of the coverage moved a line by 0.14 to 0.37 eV, or 14 to 27% of the species' change to the vacuum level. A line also depends on its structure: bonds 0.02 Å shorter moved one molecule's Hf 4f by 0.22 eV.", "substrate": {"about": "Its own lines are of a hole on one atom near the clean slab's middle, which is only 4 Å under its outermost atoms, moved by their initial-state shifts to the mean of that element's atoms there.", "binding_energy_eV": {"Si 2p3/2": {"r²SCAN": 104.67, "HSE06": 104.68, "PBEsol": 104.55}, "N 1s": {"r²SCAN": 400.42, "HSE06": 400.44, "PBEsol": 400.55}}, "standard_deviation_of_those_atoms'_levels_in_r²SCAN_eV": {"Si": 0.05, "N": 0.1}, "electronic_permittivity_in_the_slab's_middle_in_r²SCAN": 4.1, "change_of_the_vacuum_level_from_the_clean_face's_in_r²SCAN_eV": 1.48}, "lines": [{"line": "Mo 3d5/2", "atom": "Mo1", "which_is": "Mo in F4H2MoN, bonded to 4 F and N, and to N of the surface", "atoms_like_it_with_itself": 1, "bond_lengths_ang": {"F": [1.91, 1.93, 1.93, 1.98], "N": [1.93], "surface N": [1.77]}, "height_over_the_clean_face's_outermost_heavy_atom_ang": 1.5, "doubt": "Its energy was slow to settle, probably as electrons drifted into a level that the hole pulls down. So every functional's value may include some or all of that transfer, and a measured line may be split, or lie higher. The functionals differ by over 1 eV, which is far more than usual.", "binding_energy_eV": {"r²SCAN": 235.75, "HSE06": 236.61, "PBEsol": 235.28}, "shifts": [{"from": "free MoF6's Mo bonded to 6 F", "eV": {"r²SCAN": -7.92, "HSE06": -8.21, "PBEsol": -7.63}, "initial-state_part_in_r²SCAN_eV": -5.55, "final-state_part_in_r²SCAN_eV": -2.37}], "in_r²SCAN": {"bader_charge_without_and_with_the_hole_e": [2.8, 2.46], "species'_gain_of_bader_electrons_with_the_hole": 0.71, "correction_for_the_hole's_images_already_included_eV": 2.15}}, {"line": "F 1s", "atom": "F2", "which_is": "F in F4H2MoN, bonded to Mo", "atoms_like_it_with_itself": 1, "bond_lengths_ang": {"Mo": [1.93]}, "height_over_the_clean_face's_outermost_heavy_atom_ang": 3.2, "doubt": "Its energy was slow to settle, probably as electrons drifted into a level that the hole pulls down. So every functional's value may include some or all of that transfer, and a measured line may be split, or lie higher. ", "binding_energy_eV": {"r²SCAN": 686.94, "HSE06": 686.89, "PBEsol": 687.01}, "shifts": [{"from": "free MoF6's F bonded to Mo", "eV": {"r²SCAN": -6.2, "HSE06": -6.32, "PBEsol": -6.09}, "initial-state_part_in_r²SCAN_eV": -5.09, "final-state_part_in_r²SCAN_eV": -1.11}], "in_r²SCAN": {"bader_charge_without_and_with_the_hole_e": [-0.67, 0.03], "species'_gain_of_bader_electrons_with_the_hole": 0.37, "correction_for_the_hole's_images_already_included_eV": 2.42}}, {"line": "F 1s", "atom": "F3", "which_is": "F in F4H2MoN, bonded to Mo", "atoms_like_it_with_itself": 3, "bond_lengths_ang": {"Mo": [1.91]}, "hydrogen_bonds": ["accepted from N, 2.15 Å from the H"], "height_over_the_clean_face's_outermost_heavy_atom_ang": 1.5, "binding_energy_eV": {"r²SCAN": 687.73, "HSE06": 687.67, "PBEsol": 687.77}, "shifts": [{"from": "free MoF6's F bonded to Mo", "eV": {"r²SCAN": -5.41, "HSE06": -5.54, "PBEsol": -5.32}, "initial-state_part_in_r²SCAN_eV": -4.26, "final-state_part_in_r²SCAN_eV": -1.15}], "in_r²SCAN": {"bader_charge_without_and_with_the_hole_e": [-0.67, 0.01], "species'_gain_of_bader_electrons_with_the_hole": 0.23, "range_of_the_like_atoms'_initial-state_shifts_from_this_one_eV": [-0.37, 0.18], "correction_for_the_hole's_images_already_included_eV": 2.27}}, {"line": "N 1s", "atom": "N4", "which_is": "N in F4H2MoN, bonded to 2 H and Mo", "atoms_like_it_with_itself": 1, "bond_lengths_ang": {"H": [1.01, 1.01], "Mo": [1.93]}, "height_over_the_clean_face's_outermost_heavy_atom_ang": 2.6, "doubt": "Its energy was slow to settle, probably as electrons drifted into a level that the hole pulls down. So every functional's value may include some or all of that transfer, and a measured line may be split, or lie higher. ", "binding_energy_eV": {"r²SCAN": 401.91, "HSE06": 402.0, "PBEsol": 401.94}, "shifts": [{"from": "the substrate's own line", "eV": {"r²SCAN": 1.49, "HSE06": 1.56, "PBEsol": 1.39}, "initial-state_part_in_r²SCAN_eV": 1.22, "final-state_part_in_r²SCAN_eV": 0.27}, {"from": "free NH3's N bonded to 3 H", "eV": {"r²SCAN": -3.61, "HSE06": -3.52, "PBEsol": -3.58}, "initial-state_part_in_r²SCAN_eV": -0.49, "final-state_part_in_r²SCAN_eV": -3.12}], "in_r²SCAN": {"bader_charge_without_and_with_the_hole_e": [-1.23, -1.24], "species'_gain_of_bader_electrons_with_the_hole": 0.29, "correction_for_the_hole's_images_already_included_eV": 2.35}}, {"line": "N 1s", "atom": "N5", "which_is": "surface N bonded to Si, and to Mo of the species", "atoms_like_it_with_itself": 1, "bond_lengths_ang": {"Si": [1.74], "species Mo": [1.77]}, "hydrogen_bonds": ["accepted from N, 1.87 Å from the H"], "height_over_the_clean_face's_outermost_heavy_atom_ang": 0.0, "doubt": "Its energy was slow to settle, probably as electrons drifted into a level that the hole pulls down. So every functional's value may include some or all of that transfer, and a measured line may be split, or lie higher. ", "binding_energy_eV": {"r²SCAN": 400.77, "HSE06": 401.0, "PBEsol": 400.91}, "shifts": [{"from": "the substrate's own line", "eV": {"r²SCAN": 0.35, "HSE06": 0.57, "PBEsol": 0.36}, "initial-state_part_in_r²SCAN_eV": 0.78, "final-state_part_in_r²SCAN_eV": -0.43}], "in_r²SCAN": {"bader_charge_without_and_with_the_hole_e": [-1.45, -1.24], "correction_for_the_hole's_images_already_included_eV": 2.22}}, {"line": "N 1s", "atom": "N6", "which_is": "surface N bonded to 2 H and 2 Si", "atoms_like_it_with_itself": 1, "bond_lengths_ang": {"H": [1.04, 1.04], "Si": [1.81, 1.83]}, "hydrogen_bonds": ["donated to N, 2.15 Å from the H", "donated to N, 1.87 Å from the H"], "height_over_the_clean_face's_outermost_heavy_atom_ang": -1.4, "binding_energy_eV": {"r²SCAN": 403.17, "HSE06": 403.24, "PBEsol": 403.1}, "shifts": [{"from": "the substrate's own line", "eV": {"r²SCAN": 2.75, "HSE06": 2.81, "PBEsol": 2.55}, "initial-state_part_in_r²SCAN_eV": 2.22, "final-state_part_in_r²SCAN_eV": 0.53}], "in_r²SCAN": {"bader_charge_without_and_with_the_hole_e": [-1.82, -1.54], "correction_for_the_hole's_images_already_included_eV": 2.01}}], "agreement_of_the_functionals": {"shifts_whose_sign_they_agree_on": 7, "shifts_whose_sign_they_disagree_on": 0, "their_mean_span": "0.25 eV, or 6% of the shifts' mean size"}, "clean_face's_top_atoms'_binding_energies_in_r²SCAN_eV": ["N bonded to 2 H and Si, 0.0 Å deep: 402.16", "N bonded to H and 2 Si, 1.5 Å deep: 400.95", "N bonded to 3 Si, 1.2 Å deep: 400.59", "N bonded to 3 Si, 2.9 Å deep: 400.64"], "structure": {"about": "In Å, with z along the outward normal. The atoms with lines are numbered, and the rest of the species and the slab's nearest atoms follow.", "cell_ang": [[13.158, 0.0, 0.0], [-6.579, 11.395, 0.0], [0.0, 0.0, 23.0]], "atoms": ["Mo1 0.00 0.00 0.00", "F2 0.82 -0.36 1.71", "F3 1.07 1.59 0.03", "N4 -1.45 0.61 1.12", "N5 -0.81 0.48 -1.50", "N6 -0.62 -1.91 -2.92", "F 1.61 -0.75 -0.88", "F -0.52 -1.86 -0.04", "H -1.37 0.52 2.13", "H -2.33 1.02 0.83", "H 0.24 -2.13 -2.37", "H -1.06 -1.20 -2.31", "Si -1.27 1.39 -2.90", "Si -0.10 -1.02 -4.41", "Si -1.72 -3.37 -2.89", "H 3.63 -0.07 -0.90", "H 0.82 -3.38 -0.73", "H 1.18 3.63 -0.64", "H 1.69 1.03 -2.15", "H -2.14 -3.27 -0.63", "H 3.14 -1.71 -2.22", "H 2.41 -3.27 -1.23", "N -0.61 -4.65 -2.77", "H 3.54 1.52 -1.22", "N -2.61 -3.21 -4.35", "N -0.62 2.96 -2.76", "N 1.59 -0.85 -4.28", "N -0.88 0.51 -4.35", "H -4.10 0.42 -1.27", "N -2.97 1.56 -2.96", "N -2.68 -3.31 -1.49", "N -0.63 -1.87 -5.81", "N 1.49 -3.61 -1.45", "N 4.11 0.70 -1.35"]}, "run_times": ["the ground state of a slab in VASP, in PBEsol and then r²SCAN and then HSE06, with its answer to a field (166 atoms): 1,165 s on 16 vCPUs (Intel Xeon).", "a core hole of a slab in VASP, in PBEsol and then r²SCAN and then HSE06, 6 runs (166 atoms): 973 to 1,847 s each on 16 vCPUs (AMD EPYC, Intel Xeon)."]}